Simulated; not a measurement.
{"formula": "Sr2CdNpO6", "space_group": "P2_1/c", "property": "magnetic ground state among collinear orders", "method": {"name": "r²SCAN+U (U = 1 eV on Np)", "program": "dft", "known_error": "Our tests don't give its error for the magnetic order of a compound of Np or Pu, and it can choose the wrong order, or give one to a crystal that really has none."}, "notes": ["The moments are spins alone, and a site's is that within a sphere whose radius is about 0.4 of its atom's shortest bond.", "A label such as O1 counts that element's sites, in the structure's order.", "The values with spin–orbit coupling rest on a further run, with no atom moved and the spins started along c. All the others leave it out. A small change in an actinide's spin doesn't show that the coupling matters little.", "The moments on neptunium are the spins alone, without the orbital moment, which opposes the spin and is usually as large or larger. The real moments on neptunium, and their order, may be quite different, or they may vanish.", "With spin–orbit coupling a gap in r²SCAN+U is usually too narrow, so it needn't be nearer the real one than the gap without."], "caution": "Some of these results are doubtful; see the notes after them.", "values": {"magnetic_order": "antiferromagnetic", "kind_of_order_is_decided_in_this_method": true, "net_moment_μB_per_formula_unit": 0.0, "site_moments_μB": {"Np": [1.05, -1.05], "O1": [0.05, -0.05], "O2": [0.05, -0.05], "O3": [0.04, -0.04]}, "with_spin_orbit": {"sizes_of_spin_moments_μB": {"Np": 0.98}}, "without_it_on_the_same_k_points": {"sizes_of_spin_moments_μB": {"Np": 1.05}}, "list_of_orders": [{"order": "spins opposed in all of the Np–Np pairs at 5.88 Å, half at 5.92 Å and all at 6.04 Å", "energy_meV_per_magnetic_atom": -1.2}, {"order": "the ground state's order (spins opposed in none of the Np–Np pairs at 5.88 Å, all at 5.92 Å and none at 6.04 Å)", "energy_meV_per_magnetic_atom": -1.1}, {"order": "spins opposed in none of the Np–Np pairs at 5.88 Å, half at 5.92 Å and all at 6.04 Å", "energy_meV_per_magnetic_atom": -1.0}, {"order": "spins opposed in all of the Np–Np pairs at 5.88 Å, none at 5.92 Å and none at 6.04 Å", "energy_meV_per_magnetic_atom": -0.8}, {"order": "parallel spins", "energy_meV_per_magnetic_atom": 0}]}, "structure": {"cell": {"a": 5.882, "b": 6.035, "c": 10.191, "beta": 124.94}, "sites": [["Sr", "4e", 0.2358, 0.0489, 0.7479], ["Cd", "2a", 0, 0, 0], ["Np", "2d", 0.5, 0, 0.5], ["O", "4e", 0.1705, 0.1899, 0.4541], ["O", "4e", 0.257, 0.7196, 0.4444], ["O", "4e", 0.3607, 0.0368, 0.2636]], "relaxed_in": "r²SCAN+U (U = 1 eV on Np)", "starting_structure": "a calculated one from the Alexandria database"}, "ground_state": {"method": "r²SCAN+U", "program": "dft", "energy_above_hull_meV_per_atom": 0}, "notes_on_the_results": {"notes": ["By their coarse meshes of k-points, the list's energies can be several meV off.", "Spins are parallel out to 5.88 Å, and opposed in all of the Np–Np pairs at 5.92 Å and in all at 5.94 Å. The spins form alternating (001) layers, 4.2 Å apart.", "This is the lowest state found from nine collinear starts. The list's distances and energies, per Np, are from rougher runs with fewer k-points, on the structure relaxed from parallel spins. With the full k-points, and relaxed only where that promised a gain, this state lies 1.1 meV per Np below parallel spins. Relaxing this order promised next to no gain, so its structure is the one to which the parallel start relaxed. The order that is lowest in the list has no final run to set against this one, so the pattern of the opposed spins is in doubt. The list leaves out further states, from −0.8 up.", "The electrons with a U may settle in several states, and this is the lowest that a search found in this cell."]}}